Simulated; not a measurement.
{"formula": "Ac(SeO3)Cl", "space_group": "Pnma", "property": "electric field gradients and quadrupole couplings", "method": {"name": "r²SCAN", "program": "dft", "known_error": "In our tests on 74 crystals, 83 quadrupole couplings of various elements lay typically 10% from the measured ones, and within 25% four times in five, though small ones can be far off."}, "notes": ["The gradients are for atoms at rest. Vzz is the tensor's principal value of largest size. A coupling is the size of eQVzz/h, for the isotope's tabulated quadrupole moment Q (Stone, IAEA, INDC(NDS)-0833, 2021). A site's number counts its element's sites in the structure's order.", "We haven't compared a gradient at Ac with measurement, so the known error doesn't cover it.", "The values leave out spin–orbit coupling.", "The remaining notes are on the crystal's structure and ground state.", "The gap in r²SCAN is typically 20 to 30% too narrow, by our tests."], "caution": "Some of these results are doubtful; see the notes after them.", "values": {"sites": {"Ac": {"Vzz_1e21_V_per_m2": 16.5, "asymmetry": 0.88}, "Se": {"Vzz_1e21_V_per_m2": -35.9, "asymmetry": 0.15}, "Cl": {"Vzz_1e21_V_per_m2": 3.04, "asymmetry": 0.38, "Vzz_axis": "at 23° to its shortest bond (to Ac)", "isotope": "35Cl", "quadrupole_coupling_size_MHz": 6.0, "highest_NQR_line_MHz": 3.07}, "O1": {"Vzz_1e21_V_per_m2": 13.1, "asymmetry": 0.17, "isotope": "17O", "quadrupole_coupling_size_MHz": 8.13, "highest_NQR_line_MHz": 2.42}, "O2": {"Vzz_1e21_V_per_m2": 13.3, "asymmetry": 0.07, "isotope": "17O", "quadrupole_coupling_size_MHz": 8.21, "highest_NQR_line_MHz": 2.46}}}, "structure": {"cell": {"a": 7.62, "b": 7.533, "c": 9.498}, "sites": [["Ac", "4c", 0.1269, 0.25, 0.0355], ["Se", "4c", 0.2187, 0.25, 0.6276], ["Cl", "4c", 0.4734, 0.25, 0.1765], ["O", "4c", 0.2579, 0.25, 0.8012], ["O", "8d", 0.1471, 0.5815, 0.0683]], "relaxed_in": "r²SCAN", "starting_structure": "a guess, made by putting other elements into another crystal's structure, and relaxing or resizing it with learned potentials"}, "ground_state": {"method": "r²SCAN", "program": "dft", "energy_above_hull_meV_per_atom": 29, "magnetic_order": "none"}, "notes_on_the_results": {"notes": ["By Löwdin's projections, Cl's p orbital along the axis of Vzz holds 1.77 electrons, and the two across it 1.86 each on average. These counts move charge from anions to cations, so they compare only between sites with like neighbours, and to about 0.03 electron. In our tests an imbalance of under 0.2 electron followed the gradient poorly.", "Where the asymmetry is near 1, Vzz's sign and axis say little."]}, "run_times": {"this_property": ["r²SCAN single point with electric field gradients (24 atoms, 72 k-points): 23 s on 16 vCPUs (Intel Xeon).", "r²SCAN single point (24 atoms, 72 k-points): 56 s on 16 vCPUs (Intel Xeon).", "Together these used 21 vCPU-minutes."]}}